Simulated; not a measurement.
{"formula": "EuPO4", "space_group": "P2_1/c", "property": "relaxed structure and ground state", "method": {"name": "AM05", "program": "VASP 6.6.1", "in_general": "The crystal is relaxed with density functional theory in VASP, a plane-wave PAW code, using AM05, a GGA functional, with spin. DFT starts from a learned potential's guess (PET-MAD or PET-OMat) where that lies near the starting structure, and from the starting structure too where the guess goes far. A few collinear magnetic orders are tried wherever a moment survives, and the relaxation keeps the starting symmetry unless such an order lowers it. All this is at 0 K, for perfectly ordered crystals, without zero-point energy, spin–orbit coupling, a Hubbard U or long-range dispersion forces. VASP gives the energies, forces and stresses, and our own optimiser moves the atoms and the cell, with the stress corrected for the finite cutoff.", "caveats": ["The ground state's runs didn't search the filling of the open d or f shell, so a state of lower energy, perhaps with a gap, may have been missed."]}, "notes": ["Eu's 4f electrons are in the valence. Functionals often place such levels poorly, and we haven't tested AM05 on them."], "caution": "Some of these results are doubtful; see the notes after them.", "values": {"volume_Å3_per_atom": 11.97, "density_g_per_cm3": 5.71, "band_gap_eV": 0.0, "magnetic_order": "ferromagnetic", "net_spin_moment_μB_per_formula_unit": 6.0, "largest_atomic_spin_moment_μB": 6.07}, "structure": {"cell": {"a": 6.358, "b": 6.925, "c": 8.053, "beta": 125.88}, "sites": [["Eu", "4e", 0.1853, 0.1574, 0.2838], ["P", "4e", 0.3075, 0.6625, 0.1955], ["O", "4e", 0.1155, 0.6654, 0.6162], ["O", "4e", 0.1866, 0.5038, 0.2499], ["O", "4e", 0.3389, 0.6028, 0.0262], ["O", "4e", 0.4118, 0.2123, 0.1245]], "relaxed_in": "AM05", "starting_structure": "a measured one from the Crystallography Open Database", "before_relaxation": {"space_group": "P2_1/c", "cell": {"a": 6.349, "b": 6.862, "c": 8.017, "beta": 126.26}, "sites": [["Eu", "4e", 0.1839, 0.156, 0.2815], ["P", "4e", 0.3101, 0.6615, 0.1971], ["O", "4e", 0.1184, 0.665, 0.6167], ["O", "4e", 0.1896, 0.5012, 0.2487], ["O", "4e", 0.3373, 0.6022, 0.0257], ["O", "4e", 0.4085, 0.2135, 0.1204]]}}, "measured": ["Measured at an unlisted temperature: a = 6.349 Å, b = 6.862 Å, c = 8.017 Å and β = 126.26° (Ni et al., American Mineralogist 80, 21, 1995; COD 9001652). The relaxed volume is 2.0% larger. In the measured cell, the relaxed fractional coordinates put every atom within 0.04 Å of its measured place."], "notes_on_the_results": {"notes": ["Relaxed EuPO₄: space group P2_1/c, 24 atoms in the primitive cell, 11.97 Å³ per atom, 5.71 g/cm³", "Neighbours: Eu has 9 O at 2.40 to 2.76 Å [1 more O at 3.22 Å]. P has 4 O (2 at 1.54 and 2 at 1.55 Å). O1 has 1 P at 1.55 Å and 3 Eu (1 at 2.51, 1 at 2.61 and 1 at 2.76 Å). O2 has 1 P at 1.54 Å and 2 Eu at 2.42 and 2.46 Å. O3 has 1 P at 1.55 Å and 2 Eu at 2.40 and 2.49 Å. O4 has 1 P at 1.54 Å and 2 Eu at 2.41 and 2.46 Å.", "Elemental O couldn't be calculated in AM05, so there is no formation energy.", "A moment of about 6 μB marks Eu as trivalent, or nearly so. The real trivalent ion has no moment in its ground state, since its orbital moment, which is left out here, cancels its spin. Functionals also tend to put its one empty majority-spin 4f level too low, which can make a gap far too narrow.", "Magnetism: ferromagnetic, with a net moment of 6.00 μB per formula unit (μ₀M = 0.974 T). The moments within atomic spheres, whose radii are about 0.4 of each atom's shortest bond and so grow with it, are Eu 6.07, O1 −0.04, O2 −0.05, O3 −0.05, O4 −0.06 μB.", "This is the lowest state found from nine collinear starts. On the structure relaxed from parallel spins, rougher runs with fewer k-points give the states these energies in meV per Eu, by the share of Eu–Eu pairs that are opposed: parallel, 0; all at 4.04 Å, none at 4.07 Å and all at 4.31 Å, +29; half at 4.04 Å, none at 4.07 Å and all at 4.31 Å, +30; none at 4.04 Å, all at 4.07 Å and none at 4.31 Å, +33. With each relaxed and with the full k-points, the best other state lies 29 meV per Eu higher. The list leaves out further states, from +37 up.", "Band gap (AM05): none, so it is a metal. The density of states at the Fermi level, averaged over about 0.1 eV, is 1.41 per eV per atom. Its spin polarisation is 100%, in favour of the majority spin. It is a half-metal: the minority spin has a gap of 4.53 eV, with the Fermi level 0.50 eV above the gap's lower edge."], "on_the_method": {"caveats": ["A moment of about 6 μB marks Eu as trivalent, or nearly so. The real trivalent ion has no moment in its ground state, since its orbital moment, which is left out here, cancels its spin. Functionals also tend to put its one empty majority-spin 4f level too low, which can make a gap far too narrow."]}}, "run_times": {"this_calculation": ["The learned potential PET-OMat, first guess at the structure, which DFT may not use (24 atoms): 8 s on 4 vCPUs (AMD EPYC).", "VASP, AM05 single point, 13 runs (spin-polarised): from 2.0 min (24 atoms, 3×3×3 k-mesh, light settings) to 1.9 h (48 atoms, 24 k-points, light settings) on 32 vCPUs, summing to 4.0 h.", "The learned potential PET-OMat, finite-difference Hessian to precondition DFT's relaxation, 2 runs: 11 s (24 atoms) and 11 s (48 atoms) on 4 vCPUs.", "VASP, AM05 relaxation, 2 runs (spin-polarised): 15 min (24 atoms, 72 k-points, 3 steps) and 37 min (48 atoms, 36 k-points, 4 steps) on 32 vCPUs.", "VASP, AM05 single point with band energies (24 atoms, 160 k-points, bands at 199 k-points, spin-polarised): 33 min on 32 vCPUs (AMD EPYC).", "Together these used 175 vCPU-hours."]}}